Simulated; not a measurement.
{"formula": "HfAu", "space_group": "P4/nmm", "property": "relaxed structure and formation energy", "method": {"name": "r²SCAN", "program": "our DFT code", "known_error": "On alloys and other crystals with few anions or none in our tests, it missed measured formation enthalpies by 0.05 eV per atom and volumes by 1.5% on average."}, "notes": ["A learned potential took the relaxation's first steps, and DFT finished it. No distortion of lower symmetry was looked for, except any that an order of spins or orbitals brings, so the crystal may be unstable against one.", "The values with spin–orbit coupling rest on a further run, with no atom moved. All the others leave it out. In our tests on six compounds, our DFT code and VASP differed by 0.01 eV per atom on average in the coupling's effect on the formation energy.", "The hull is built from a list of measured and predicted phases of these elements, in the same method. Most of those were relaxed by a learned potential and then loosely by DFT, which in a few left the potential's cell as it was.", "In our tests the cohesive energies of 22 transition metals missed by 0.4 eV per atom on average, and a compound carries its elements' errors in proportion.", "The states at the Fermi level are averaged over about 0.1 eV.", "The formation energy is relative to hcp Hf and fcc Au."], "values": {"formation_energy_eV_per_atom": -0.584, "energy_above_hull_meV_per_atom": 0, "cohesive_energy_eV_per_atom": 5.48, "band_gap_eV": 0.0, "states_at_fermi_level_per_eV_per_atom": 0.47, "unenhanced_sommerfeld_coefficient_mJ_per_K2_per_mol_of_atoms": 1.1, "density_g_per_cm3": 16.17, "volume_Å3_per_atom": 19.28, "magnetic_order": "none", "formation_energy_with_spin_orbit_eV_per_atom": -0.606, "band_gap_with_spin_orbit_eV": 0.0, "states_at_fermi_level_with_spin_orbit_per_eV_per_atom": 0.48, "dimensions_of_bonding": 3, "is_polar": false, "nearest_neighbours_Å": {"Hf–Au": 2.85}, "neighbours": {"Hf": "6 Au (4 at 2.85, 1 at 3.03 and 1 at 3.30 Å) and 8 Hf (4 at 3.10 and 4 at 3.49 Å)", "Au": "6 Hf (4 at 2.85, 1 at 3.03 and 1 at 3.30 Å) and 4 Au at 2.95 Å"}, "lowest_mixture_of_other_formulas": [{"formula": "Hf3Au4", "space_group": "I4/mmm", "share_of_atoms": 0.7, "formation_energy_eV_per_atom": -0.602, "structure_is_from": "OQMD"}, {"formula": "Hf2Au", "space_group": "I4/mmm", "share_of_atoms": 0.3, "formation_energy_eV_per_atom": -0.461, "structure_is_from": "the Materials Project"}], "energy_above_that_mixture_meV_per_atom": -24}, "structure": {"origin_choice": 2, "cell": {"a": 3.491, "c": 6.33}, "sites": [["Hf", "2c", 0.25, 0.25, 0.1485], ["Au", "2c", 0.25, 0.25, 0.6278]], "relaxed_in": "r²SCAN", "before_relaxation": {"source": "a calculated one from the Materials Project", "space_group": "P4/nmm", "origin_choice": 2, "cell": {"a": 3.484, "c": 6.321}, "sites": [["Hf", "2c", 0.25, 0.25, 0.1484], ["Au", "2c", 0.25, 0.25, 0.6286]]}}, "notes_on_the_results": {"notes": ["Learned potentials relaxed some other structures of this formula and put them higher, and DFT didn't calculate them. The nearest is in space group Pmma, and is estimated to lie about 125 meV per atom higher.", "The relaxed crystal is itself among the listed phases, one from the Materials Project, and the Materials Project or the COD lists a sample in its space group.", "No lower state came from starting with parallel spins."]}, "run_times": {"relaxation_and_ground_state": ["Our DFT code, r²SCAN single point, 4 runs (4 atoms): from 3 s (392 k-points, light settings) to 14 s (392 k-points, spin-polarised, light settings) on 4 vCPUs (AMD EPYC), summing to 31 s.", "Our DFT code, r²SCAN relaxation (4 atoms, 486 k-points, 7 steps): 46 s on 4 vCPUs (Intel Xeon).", "Our DFT code, r²SCAN relaxation (4 atoms, 2,744 k-points, 7 steps): 60 s on 16 vCPUs (AMD EPYC).", "Our DFT code, r²SCAN single point with band energies (4 atoms, 576 k-points, bands at 270 k-points): 12 s on 4 vCPUs (AMD EPYC).", "Our DFT code, r²SCAN single point with density of states (4 atoms, 1,728 k-points): 14 s on 4 vCPUs (AMD EPYC).", "Our DFT code, r²SCAN+SOC single point with density of states (4 atoms, 1,728 k-points): 85 s on 16 vCPUs (AMD EPYC).", "Together these used 46 vCPU-minutes."]}}